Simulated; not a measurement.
{"formula": "LaSc5Zn4", "space_group": "P4/mmm", "property": "orbital make-up of the electronic states", "method": {"name": "r²SCAN, with Löwdin's projections of the states", "program": "our DFT code", "known_error": "In our tests on 61 crystals, our DFT code and VASP agreed within 0.05 eV on a centre and 1 point on a share nine times in ten, but another choice of orbitals often changes a share by 10 to 60% of itself, and typically moves a centre by 0.1 eV, or by 0.3 for an early metal's d and 0.7 for a metal's p."}, "notes": ["Our DFT code projects the states on free atoms' orbitals, made orthogonal by Löwdin's method, and our own script averages over energy, so counts and shares are approximate.", "A shell's centre is the mean energy of the middle 80% of its filled states, over all its element's atoms, and its marks are the means around their 10% and 90% points. Its count includes its share of the bonds, so a formally empty shell has one too.", "In our tests against measurement (in arXiv:1505.05245 and arXiv:2007.11150), r²SCAN put the d states of Zn and Cd 1.6 to 3.2 eV too high.", "Energies are from the Fermi level, and states are counted down to −12 eV, or −17 for La 5d, Sc 3d and Zn 3d. A shell may have gaps between its marks, so its centre is a mean and needn't be a level. Weight in a distant band can pull a mark far out, and the centre too.", "Densities of states are of both spins, and are converged to about 5%, except beside narrow peaks and in dips. Those at the Fermi level are averaged over about 0.1 eV, so beside a steep edge they take in its tail.", "The rest of the states lies in shells that aren't named, such as most elements' outer s, or in no orbital, as between the atoms. Most metals' empty p shells aren't projected on, so their neighbours' counts and shares take in part of that weight.", "The d shells of La and Sc are wide enough to take in part of the neighbours' states, so their weight in the filled states and at the Fermi level can be too high.", "The f shell of La is empty in the free atom, so its count is mixed in from other states, and its weight in the filled states and at the Fermi level depends much on the projection."], "values": {"filled_shells": {"La 5d": {"electrons_per_atom": 2.7, "centre_eV": -0.96, "lower_mark_eV": -2.3, "upper_mark_eV": -0.2}, "La 4f": {"electrons_per_atom": 0.1, "centre_eV": -0.52, "lower_mark_eV": -1.5, "upper_mark_eV": -0.1}, "Sc 3d": {"electrons_per_atom": 2.0, "centre_eV": -1.38, "lower_mark_eV": -4.4, "upper_mark_eV": -0.2}, "Zn 3d": {"electrons_per_atom": 9.9, "centre_eV": -7.21, "lower_mark_eV": -7.4, "upper_mark_eV": -7.1}}, "states_at_the_fermi_level_per_eV_per_atom": 0.89, "mean_states_per_eV_per_atom_in_ranges_from_the_fermi_level": {"−1.5 to 0 eV": 0.82, "−0.3 to 0 eV": 0.95, "0 to 0.3 eV": 0.94, "0 to 1.5 eV": 1.01}, "shares_at_the_fermi_level_percent": {"Sc 3d": 66, "La 5d": 14, "La 4f": 2, "Zn 3d": 1, "the rest": 17}, "states_at_the_fermi_level_per_eV_per_atom_of_its_element": {"La 5d": 1.26, "La 4f": 0.16, "Sc 3d": 1.17, "Zn 3d": 0.02}}, "structure": {"cell": {"a": 3.35, "c": 18.63}, "sites": [["La", "1a", 0, 0, 0], ["Sc", "1d", 0.5, 0.5, 0.5], ["Sc", "2h", 0.5, 0.5, 0.1457], ["Sc", "2h", 0.5, 0.5, 0.3223], ["Zn", "2g", 0, 0, 0.2327], ["Zn", "2g", 0, 0, 0.4105]], "relaxed_in": "r²SCAN", "starting_structure": "a calculated one from the Alexandria database"}, "ground_state": {"method": "r²SCAN", "program": "our DFT code", "energy_above_hull_meV_per_atom": 32, "magnetic_order": "none"}, "notes_on_the_results": {"notes": ["Within 1.5 eV of the Fermi level the density of states, per eV and atom and averaged over about 0.1 eV, is highest (1.41) at +1.30 eV. Within 1.5 eV of the Fermi level it is lowest (0.71) at +0.60 eV."]}, "run_times": {"this_property": ["Our DFT code, r²SCAN single point with density of states (10 atoms, 363 k-points, 1,600-point k-mesh for the density of states): 21 s on 16 vCPUs (AMD EPYC)."]}}